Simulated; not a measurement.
{"formula": "ScTi2Rh3", "space_group": "P4/mmm", "property": "Bader charges", "method": {"name": "r²SCAN, with Bader's analysis of the density", "program": "our DFT code", "known_error": "In our tests on over 100 crystals, our DFT code's and VASP's mean charges of an element differed by 0.01 e in the median, and by about 0.3 e at most, in perchlorates, where our DFT code's match a calculation with all the electrons."}, "notes": ["Sites are numbered by element in the order of the structure's list, and are given only where an element's atoms differ by 0.05 e or more.", "A Bader charge is not an oxidation state: in a salt it's usually smaller, and in an alloy it also counts how the atoms share the space.", "Our own script averages the atoms' charges, and gives any maximum of the density on a bond between two like atoms of a non-metal or metalloid to those atoms.", "Electrons between the atoms, as in an electride, count as an atom's unless the density has a maximum there."], "values": {"mean_charges_e": {"Sc": 1.55, "Ti": 1.48, "Rh": -1.5}, "charges_of_unlike_sites_e": {"Rh1": -1.42, "Rh2": -1.54}, "mean_basin_volumes_Å3": {"Sc": 10.6, "Ti": 9.4, "Rh": 21.1}}, "structure": {"cell": {"a": 3.038, "c": 10.027}, "sites": [["Sc", "1a", 0, 0, 0], ["Ti", "2g", 0, 0, 0.3381], ["Rh", "1d", 0.5, 0.5, 0.5], ["Rh", "2h", 0.5, 0.5, 0.1882]], "relaxed_in": "r²SCAN", "starting_structure": "a calculated one from the Alexandria database"}, "ground_state": {"method": "r²SCAN", "program": "our DFT code", "energy_above_hull_meV_per_atom": 21, "magnetic_order": "none"}, "run_times": {"this_property": ["Our DFT code, r²SCAN single point with Bader charges (6 atoms, 972 k-points): 13 s on 4 vCPUs (AMD EPYC)."]}}